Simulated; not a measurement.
{"formula": "Ca2MgAg3Ga4", "space_group": "P-4m2", "property": "orbital make-up of the electronic states", "method": {"name": "r²SCAN, with Löwdin's projections of the states", "program": "our DFT code", "known_error": "In our tests on 61 crystals, our DFT code and VASP agreed within 0.05 eV on a centre and 1 point on a share nine times in ten, but another choice of orbitals often changes a share by 10 to 60% of itself, and typically moves a centre by 0.1 eV, or by 0.3 for an early metal's d and 0.7 for a metal's p."}, "notes": ["Our DFT code projects the states on free atoms' orbitals, made orthogonal by Löwdin's method, and our own script averages over energy, so counts and shares are approximate.", "A shell's centre is the mean energy of the middle 80% of its filled states, over all its element's atoms, and its marks are the means around their 10% and 90% points. Its count includes its share of the bonds, so a formally empty shell has one too.", "Energies are from the Fermi level, and states are counted down to −12 eV, or −17 for Ga 4s and Ga 4p. A shell may have gaps between its marks, so its centre is a mean and needn't be a level. Weight in a distant band can pull a mark far out, and the centre too.", "Densities of states are of both spins, and are converged to about 5%, except beside narrow peaks and in dips. Those at the Fermi level are averaged over about 0.1 eV, so beside a steep edge they take in its tail.", "The rest of the states lies in shells that aren't named, such as most elements' outer s, or in no orbital, as between the atoms. Most metals' empty p shells aren't projected on, so their neighbours' counts and shares take in part of that weight.", "The empty d shell of Ca is projected on for the shares, and not for the counts.", "The d shell of Ca is wide enough to take in part of the neighbours' states, so its weight at the Fermi level can be too high."], "structure": {"cell": {"a": 4.197, "c": 11.82}, "sites": [["Ca", "2g", 0, 0.5, 0.2567], ["Mg", "1a", 0, 0, 0], ["Ag", "1b", 0.5, 0.5, 0], ["Ag", "2g", 0, 0.5, 0.6369], ["Ga", "1c", 0.5, 0.5, 0.5], ["Ga", "1d", 0, 0, 0.5], ["Ga", "2g", 0, 0.5, 0.8521]], "relaxed_in": "r²SCAN", "starting_structure": "a calculated one from the Alexandria database"}, "values": {"filled_shells": {"Ag 4d": {"electrons_per_atom": 9.7, "centre_eV": -5.34, "lower_mark_eV": -6.1, "upper_mark_eV": -4.4}, "Ga 4s": {"electrons_per_atom": 1.5, "centre_eV": -6.19, "lower_mark_eV": -8.6, "upper_mark_eV": -1.8}, "Ga 4p": {"electrons_per_atom": 2.7, "centre_eV": -2.36, "lower_mark_eV": -6.2, "upper_mark_eV": -0.3}}, "states_at_the_fermi_level_per_eV_per_atom": 0.46, "mean_states_per_eV_per_atom_in_ranges_from_the_fermi_level": {"−1.5 to 0 eV": 0.44, "−0.3 to 0 eV": 0.47, "0 to 0.3 eV": 0.45, "0 to 1.5 eV": 0.34}, "shares_at_the_fermi_level_percent": {"Ga 4p": 62, "Ca 3d": 18, "Ag 4d": 5, "Ga 4s": 4, "the rest": 11}, "states_at_the_fermi_level_per_eV_per_atom_of_its_element": {"Ca 3d": 0.41, "Ag 4d": 0.075, "Ga 4s": 0.051, "Ga 4p": 0.71}}, "ground_state": {"method": "r²SCAN", "program": "our DFT code", "energy_above_hull_meV_per_atom": 113, "magnetic_order": "none"}, "notes_on_the_results": {"notes": ["Within 1.5 eV of the Fermi level the density of states, per eV and atom and averaged over about 0.1 eV, is highest (0.51) at −0.50 eV. It stays above half of that from −2.33 to +0.97 eV, which reaches beyond those 1.5 eV. Within 1.5 eV of the Fermi level it is lowest (0.19) at the upper end of that range."]}, "run_times": {"this_property": ["Our DFT code, r²SCAN single point with density of states, 2 runs (10 atoms, 243 k-points, 1,536-point k-mesh for the density of states): 29 to 30 s each on 16 vCPUs (AMD EPYC).", "Of these, the runs added for the analysis of the shells (methods run: r²SCAN) used 8.0 vCPU-minutes.", "Of these, the runs added for the analysis of the Fermi level (methods run: r²SCAN) used 7.7 vCPU-minutes.", "A calculation may also rest on runs that weren't added for it."]}}